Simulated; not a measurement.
{"formula": "Y3RuRh2", "space_group": "P4/mmm", "property": "Mössbauer parameters", "of": {"nucleus": "99Ru"}, "method": {"name": "r²SCAN", "program": "dft", "known_error": "In our tests its isomer shifts missed 11 measured ones by 0.06 mm/s on average, of a range of 1.9."}, "notes": ["The parameters are for atoms at rest. Velocities are for the γ ray of 89.4 keV. The coupling is eQVzz, for the excited level's tabulated quadrupole moment Q of +231 mb (Stone, IAEA, INDC(NDS)-0833, 2021).", "The isomer shift is against Ru metal, from the density at the nucleus by a straight line that is fitted to the measured shifts of 11 sites. Four of those are complex ions, which we calculated in salts of our own choice. We haven't compared this nucleus's calculated couplings with measured ones."], "structure": {"cell": {"a": 3.41, "c": 10.202}, "sites": [["Y", "1a", 0, 0, 0], ["Y", "2g", 0, 0, 0.3365], ["Ru", "1d", 0.5, 0.5, 0.5], ["Rh", "2h", 0.5, 0.5, 0.1647]], "relaxed_in": "r²SCAN", "starting_structure": "a calculated one from the Alexandria database"}, "values": {"sites": {"Ru": {"isomer_shift_mm_per_s": -0.18, "quadrupole_coupling_mm_per_s": 0.19, "Vzz_1e21_V_per_m2": 2.48, "asymmetry": 0, "Vzz_axis": "along c"}}}, "ground_state": {"method": "r²SCAN", "program": "dft", "energy_above_hull_meV_per_atom": 0, "magnetic_order": "none"}, "notes_on_the_results": {"notes": ["By Löwdin's projections, Ru's d orbitals hold 7.57 electrons, and dxy + dx²−y² − (dxz + dyz)/2 − dz² is −0.03, with z along the axis of Vzz. These counts move charge from anions to cations, so they compare only between sites with like neighbours, and to about 0.03 electron. A positive imbalance makes Vzz more positive, but uneven p orbitals, which aren't counted, often outweigh it."]}, "run_times": {"this_property": ["r²SCAN single point with electric field gradients (6 atoms, 3,380 k-points): 11 s on 16 vCPUs (AMD EPYC).", "r²SCAN single point with electric field gradients (6 atoms, 1,568 k-points): 18 s on 4 vCPUs (AMD EPYC).", "r²SCAN single point (6 atoms, 726 k-points): 16 s on 4 vCPUs (AMD EPYC).", "Together these used 5.2 vCPU-minutes."]}}